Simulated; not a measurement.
{"formula": "Mg2SnO4", "space_group": "Pbam", "property": "Seebeck coefficient against doping and temperature", "of": {"carriers": "holes"}, "method": {"name": "Boltzmann equation at a constant relaxation time, on HSE06's bands with spin–orbit coupling, as our own script fitted them to its levels and r²SCAN's", "program": "The DFT code and BoltzTraP2 26.3.1", "known_error": "In our only tests with gaps over 1 eV in r²SCAN, on three oxides and TiCoSb, whose gaps reach 2.2 eV, it fell short of all 14 measured coefficients, typically by a third. Our checks add no k-points between the lines that a note describes, so a value can occasionally be off by several times what they show, above all where many bands cross near an edge, as in a supercell."}, "notes": ["Each mass is that of one parabolic band with as many holes and the same conductivity or Seebeck coefficient.", "The values without an axis are for grains of all orientations side by side.", "While one sign of carrier conducts, the coefficient depends on how the relaxation time changes with energy, and not on its length. The second set of values has scattering in proportion to the density of states, which in doped crystals missed measurements by more, nearly always falling short, and sometimes had the wrong sign.", "Doping only moves the Fermi level in the static crystal's bands, which is crude at 10²¹ per cm³. Phonon drag and polarons are left out, and whether the crystal can be so doped or so heated isn't calculated.", "The remaining notes are on the crystal's structure and ground state.", "The gap in r²SCAN is typically 20 to 30% too narrow, by our tests."], "caution": "Some of these results are doubtful; see the notes after them.", "structure": {"cell": {"a": 5.149, "b": 9.828, "c": 3.069}, "sites": [["Mg", "4g", 0.0191, 0.288, 0], ["Sn", "2b", 0, 0, 0.5], ["O", "4g", 0.2903, 0.5886, 0], ["O", "4h", 0.2196, 0.8243, 0.5]], "relaxed_in": "r²SCAN", "starting_structure": "a calculated one from the Materials Project"}, "values": {"net_doping_per_cm3": [1e+18, 1e+19, 1e+20, 1e+21], "seebeck_coefficient_microvolt_per_K": {"300 K": [605, 410, 239, 135], "600 K": [777, 579, 385, 211], "900 K": [839, 641, 444, 252]}, "seebeck_coefficient_with_scattering_by_density_of_states_microvolt_per_K": {"300 K": [487, 291, 113, 27], "600 K": [630, 432, 241, 94], "900 K": [720, 522, 327, 153]}, "seebeck_coefficient_by_axis_microvolt_per_K": {"a": {"300 K": [603, 407, 231, 112], "600 K": [757, 559, 365, 193], "900 K": [829, 631, 434, 246]}, "b": {"300 K": [603, 408, 237, 137], "600 K": [776, 578, 384, 211], "900 K": [836, 637, 440, 248]}, "c": {"300 K": [null, null, null, 154], "600 K": [797, 599, 404, 226], "900 K": [858, 660, 462, 270]}}, "conductivity_over_relaxation_time_1e18_per_ohm_m_s": {"300 K": [0.02, 0.2, 1.9, 15], "600 K": [0.015, 0.15, 1.5, 14], "900 K": [0.012, 0.12, 1.2, 12]}, "conductivity_over_relaxation_time_by_axis_1e18_per_ohm_m_s": {"a": {"300 K": [0.013, 0.13, 1.2, 9.2], "600 K": [0.0086, 0.086, 0.84, 7.3], "900 K": [0.0065, 0.065, 0.65, 6.0]}, "b": {"300 K": [0.037, 0.37, 3.4, 28], "600 K": [0.028, 0.28, 2.7, 25], "900 K": [0.022, 0.22, 2.2, 21]}, "c": {"300 K": [null, null, null, 9.2], "600 K": [0.0089, 0.089, 0.89, 8.6], "900 K": [0.008, 0.08, 0.79, 7.7]}}, "fermi_level_below_the_valence_band_top_eV": {"300 K": [-0.1, -0.04, 0.02, 0.12], "600 K": [-0.3, -0.18, -0.06, 0.08], "900 K": [-0.53, -0.35, -0.17, 0.02]}, "conductivity_mass_in_electron_masses": {"300 K": [1.4, 1.4, 1.5, 1.8], "600 K": [1.9, 1.9, 1.9, 2.1], "900 K": [2.3, 2.3, 2.3, 2.4]}, "seebeck_mass_in_electron_masses": {"300 K": [2.4, 2.4, 2.9, 5.3], "600 K": [4.5, 4.5, 4.6, 5.3], "900 K": [4.9, 4.9, 4.9, 5.0]}, "highest_power_factor_over_relaxation_time_1e10_W_per_m_K2_s": {"300 K": 28, "600 K": 61, "900 K": 74}, "doping_at_that_power_factor_per_cm3": {"300 K": 1e+21, "600 K": 1e+21, "900 K": 1e+21}, "seebeck_coefficient_at_that_power_factor_microvolt_per_K": {"300 K": 135, "600 K": 211, "900 K": 252}, "gap_of_these_bands_eV": 4.7}, "ground_state": {"method": "r²SCAN", "program": "dft", "energy_above_hull_meV_per_atom": 43, "magnetic_order": "none"}, "notes_on_the_results": {"notes": ["The bands are r²SCAN's, corrected by a fit to HSE06's own levels at 42 k-points. Near the edges the fit misses a point that is left out of it by about 4 meV, on average.", "The bands have a gap of 4.70 eV, against a gap of 3.75 eV in r²SCAN with spin–orbit coupling.", "Within 0.3 eV of their top, the valence bands have maxima at the zone-boundary point k = (0, 0, 0.5) (one valley), at Γ (one valley, 0.05 eV lower) and at the zone-boundary point k = (0.5, 0, 0) (one valley, 0.21 eV lower). Here k is in the reciprocal axes of the conventional cell. Valleys with a barrier of under 15 meV between them count as one. Where two bands cross, the interpolation can make the crossing look like a valley.", "The sums count the calculated bands' states within 1.2 eV of the band edges, with BoltzTraP2's limit on the Fermi function's argument (fd._FD_XMAX) set to 60. For the second set, our script finds the mean squared velocity at each energy in bins of 0.005 meV, on up to eight randomly shifted k-meshes.", "BoltzTraP2 interpolated the bands from 886 k-points that symmetry leaves distinct, and misses further points near the edges by about 1 meV. The crystal's lattice planes lie up to 9.8 Å apart, so each k-point near a band edge was put on a line of 12 across the zone, at right angles to those planes. As a check, the sums were repeated with lines of half as many, and with a Fourier series that is smoother from one line to the next, each time with other random shifts. That changes the given tables of Seebeck coefficients and conductivities by 5% or less, with a coefficient's size taken as at least 86 μV/K and at most 500. Any that it changes by over 5%, or doesn't give, is null, as is an axis's coefficient wherever its conductivity is. So is any mass or power factor that rests on one, or itself changes by over 10%, or whose best doping isn't settled.", "The highest power factor is sought among the dopings of 10¹⁷ to 10²¹ per cm³ that give the coefficient the carriers' own sign, and leave the Fermi level within 0.5 eV of the gap. At 300, 600 and 900 K it is still rising at one of those limits.", "The remaining notes are on the crystal's structure and ground state.", "The crystal's relaxation moved far from the starting structure.", "The crystal lies 43 meV per atom above another structure of this formula, one from Alexandria in space group P4_122."]}, "run_times": {"this_property": ["r²SCAN+SOC single point with band energies, 7 runs (14 atoms, 64 k-points): from 8 s (bands at 12 k-points) to 31 s (bands at 76 k-points) on 16 vCPUs, summing to 2.3 min.", "Gaussian-process model of a hybrid's correction to the bands, 3 runs: 2 to 3 s each on 4 vCPUs (AMD EPYC), summing to 7 s.", "HSE06+SOC single point with band energies, 2 runs (14 atoms, 30 k-points, light settings): 46 s (bands at 18 k-points) and 1.8 min (bands at 12 k-points) on 16 vCPUs.", "r²SCAN+SOC single point with band energies, 5 runs (14 atoms, 64 k-points): from 15 s to 46 s (both of those: bands at 114 k-points) on 16 vCPUs (Intel Xeon), summing to 2.3 min.", "BoltzTraP2, band interpolation and Boltzmann transport, 3 runs (14 atoms, 14 bands): from 23 s (886 irreducible k-points) to 31 s (586 irreducible k-points) on 4 vCPUs (AMD EPYC), summing to 85 s.", "BoltzTraP2, band interpolation and search for valleys (14 atoms, 14 bands, 323 irreducible k-points): 4 s on 4 vCPUs (AMD EPYC).", "Together these used 2.0 vCPU-hours."]}}